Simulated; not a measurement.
{"formula": "ZnCr4Se8", "space_group": "F-43m", "property": "magnetocrystalline anisotropy and orbital moments", "method": {"name": "r²SCAN with spin–orbit coupling, by second variation with a local stand-in for r²SCAN's exchange–correlation kernel in the spins' response", "program": "dft", "known_error": "We haven't tested its orbital moments against measurements."}, "notes": ["Orbital moments are means over a site's atoms, within atomic spheres, in second variation, and positive where parallel to the atom's spin.", "The finest k-mesh has 125 points, with 154 empty bands and a smearing of 0.1 eV.", "An element's sites are numbered as they come in the structure.", "The remaining notes are on the crystal's structure and ground state.", "Without a U, r²SCAN can turn an insulating sulfide or selenide with moments into a metal, as r²SCAN did GaV₄S₈ in our tests, though most such metals had no gap in HSE06 either.", "r²SCAN can give a metal moments that are too large, or that the real one lacks, and can choose the wrong order."], "values": {"anisotropy_constant_MJ_per_m3": null, "spin_magnetisation_T": 0.43, "orbital_moments_μB": {"spins along a": {"Cr": -0.011, "Se1": 0.007, "Se2": 0.011}}}, "structure": {"cell": {"a": 10.33}, "sites": [["Zn", "4a", 0, 0, 0], ["Cr", "16e", 0.3821, 0.3821, 0.3821], ["Se", "16e", 0.1348, 0.1348, 0.1348], ["Se", "16e", 0.6223, 0.6223, 0.6223]], "relaxed_in": "r²SCAN", "starting_structure": "a calculated one from the Alexandria database"}, "ground_state": {"method": "r²SCAN", "program": "dft", "energy_above_hull_meV_per_atom": 22, "magnetic_order": "ferromagnetic"}, "notes_on_the_results": {"notes": ["Spin–orbit coupling is added to the collinear state by second variation. In r²SCAN the spin moments within atomic spheres are Cr 2.79, Se1 −0.17, Se2 −0.23 μB.", "The crystal and its order are cubic, so to second order in the coupling no direction is favoured. The fourth-order constant that is left isn't calculated. In a metal it is usually some hundredths of a MJ/m³, but can be much more where an atom has a large orbital moment."]}, "run_times": {"this_property": ["r²SCAN single point with force-theorem magnetic anisotropy (13 atoms, 5×5×5 k-mesh, spin-polarised): 2.0 min on 4 vCPUs (AMD EPYC)."]}}